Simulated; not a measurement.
{"formula": "Ti3SbN", "space_group": "C2/m", "property": "Mössbauer parameters", "of": {"nucleus": "121Sb"}, "method": {"name": "r²SCAN", "program": "dft", "known_error": "In our tests its isomer shifts missed 16 measured ones by 0.5 mm/s on average, and its quadrupole couplings missed 83 measured ones of various elements, three of them Sb's, by 10% in the median."}, "notes": ["The parameters are for atoms at rest. Velocities are for the γ ray of 37.13 keV. The coupling is eQVzz, for the ground level's tabulated quadrupole moment Q of −543 mb (Stone, IAEA, INDC(NDS)-0833, 2021).", "The isomer shift is against InSb, from the density at the nucleus by a straight line that is fitted to the measured shifts of 16 sites. In our tests that line put InSb itself at +0.47 mm/s, and not at zero. How well it ranks similar crystals hasn't been tested.", "Spin–orbit coupling is left out, which can move the gradients at and beside Sb. In our tests it moved some heavy elements' by next to nothing, and Bi's in Bi₂Se₃ by over half."], "values": {"sites": {"Sb": {"isomer_shift_mm_per_s": 1.02, "quadrupole_coupling_mm_per_s": -3.67, "Vzz_1e21_V_per_m2": 8.36, "asymmetry": 0.64, "Vzz_axis": "at 84° to its shortest bond (to Ti)"}}}, "structure": {"cell": {"a": 9.872, "b": 4.05, "c": 8.432, "beta": 115.84}, "sites": [["Ti", "4i", 0.1166, 0, 0.1768], ["Ti", "4i", 0.1315, 0, 0.6841], ["Ti", "4i", 0.3533, 0, 0.0539], ["Sb", "4i", 0.393, 0, 0.5894], ["N", "4i", 0.1203, 0, 0.9326]], "relaxed_in": "r²SCAN", "starting_structure": "a calculated one from the Alexandria database"}, "ground_state": {"method": "r²SCAN", "program": "dft", "energy_above_hull_meV_per_atom": 102, "magnetic_order": "none"}, "notes_on_the_results": {"notes": ["By Löwdin's projections, Sb's valence shell holds 1.60 s and 3.75 p electrons, of which the p orbital along the axis of Vzz holds 1.18 electrons, and the two across it 1.28 each on average. These counts move charge from anions to cations, so they compare only between sites with like neighbours, and to about 0.03 electron. In our tests an imbalance of under 0.2 electron followed the gradient poorly. In a few test crystals an s electron was worth about −19 mm/s of shift, and a p electron +1.", "The remaining notes are on the crystal's structure and ground state.", "Another structure of this formula, one from Alexandria in space group Cmcm, lies 89 meV per atom below the crystal."]}, "run_times": {"this_property": ["r²SCAN single point with electric field gradients, 2 runs (10 atoms): 27 s (1,344 k-points) and 45 s (2,916 k-points) on 16 vCPUs (Intel Xeon).", "r²SCAN single point (10 atoms, 675 k-points): 26 s on 16 vCPUs (Intel Xeon).", "Together these used 26 vCPU-minutes."]}}